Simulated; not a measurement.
{"formula": "BaZn3(CO3)4", "space_group": "R32", "property": "relaxed structure and formation energy", "method": {"name": "r²SCAN", "program": "dft", "known_error": "On oxides and halides in our tests, it missed measured formation enthalpies by 0.07 eV per atom and volumes by 1% on average. Its competing phases and elements may have used one too. Put on one zero, their energies agreed within 0.13 meV per atom in nine of ten, but about one magnetic run in fifty ended in another state."}, "notes": ["A learned potential took the relaxation's first steps, and DFT finished it. No distortion of lower symmetry was looked for, except any that an order of spins or orbitals brings, so the crystal may be unstable against one.", "The hull is built from a list of measured and predicted phases of these elements, in the same method. Most of those were relaxed by a learned potential and then loosely by DFT, which in a few left the potential's cell as it was.", "A label such as C1 counts that element's sites, in the structure's order.", "The formation energy is relative to bcc Ba, hcp Zn, graphite and O₂ molecules.", "Our list of phases has no other structure of this formula, so none was compared.", "The gap in r²SCAN is typically 20 to 30% too narrow, by our tests."], "structure": {"cell": {"a": 9.662, "c": 8.147}, "sites": [["Ba", "3a", 0, 0, 0], ["Zn", "9d", 0.5454, 0, 0], ["C", "3b", 0, 0, 0.5], ["C", "9e", 0.4519, 0, 0.5], ["O", "9e", 0.5874, 0, 0.5], ["O", "9e", 0.8661, 0, 0.5], ["O", "18f", 0.0093, 0.2131, 0.1995]], "relaxed_in": "r²SCAN", "before_relaxation": {"source": "a calculated one from the Alexandria database", "space_group": "R32", "cell": {"a": 9.794, "c": 8.32}, "sites": [["Ba", "3a", 0, 0, 0], ["Zn", "9d", 0.5428, 0, 0], ["C", "3b", 0, 0, 0.5], ["C", "9e", 0.4537, 0, 0.5], ["O", "9e", 0.5887, 0, 0.5], ["O", "9e", 0.8666, 0, 0.5], ["O", "18f", 0.007, 0.2109, 0.199]]}}, "values": {"formation_energy_eV_per_atom": -1.738, "energy_above_hull_meV_per_atom": 55, "cohesive_energy_eV_per_atom": 5.29, "band_gap_eV": 4.52, "gap_is_direct": false, "least_direct_gap_eV": 4.69, "density_g_per_cm3": 4.34, "volume_Å3_per_atom": 10.98, "magnetic_order": "none", "dimensions_of_bonding": 3, "is_polar": false, "nearest_neighbours_Å": {"C–O": 1.27, "Zn–O": 2.02, "Ba–O": 2.59}, "neighbours": {"Ba": "6 O at 2.59 Å [BaO₆ trigonal prism; 6 more O at 3.22 Å]", "Zn": "6 O (2 at 2.02, 2 at 2.16 and 2 at 2.17 Å) [ZnO₆ octahedron, angles 77 to 96°]", "C1 and C2": "3 O at 1.27 to 1.31 Å", "O1 and O2": "1 C at 1.29 to 1.31 Å and 2 Zn at 2.16 to 2.17 Å", "O3": "1 C at 1.27 Å, 1 Zn at 2.02 Å (C–O–Zn 141°) and 1 Ba at 2.59 Å"}, "shortest_distances_of_other_pairs_Å": {"Zn–Zn": 3.39, "Ba–Zn": 3.92}, "lowest_mixture_of_other_formulas": [{"formula": "ZnCO3", "space_group": "R-3c", "share_of_atoms": 0.75, "formation_energy_eV_per_atom": -1.574, "structure_is_from": "the Materials Project"}, {"formula": "BaCO3", "space_group": "Pnma", "share_of_atoms": 0.25, "formation_energy_eV_per_atom": -2.45, "structure_is_from": "the Materials Project"}], "energy_above_that_mixture_meV_per_atom": 55}, "notes_on_the_results": {"notes": ["Through its 6 O, Ba shares corners with 6 Zn and 6 C. Through its 6 O, Zn shares edges with 2 Zn, and corners with 2 Ba and 6 C. Through its 3 O, C1 shares corners with 6 Zn. Through its 3 O, C2 shares corners with 2 Ba and 4 Zn.", "No moments survive from a start with parallel spins.", "The band gap is indirect, from the zone-boundary point k = (0, 1, 0.5) to a point near k = (0, 0, 0.64). The least direct gap lies at a point near k = (0, 0, 0.82). Here k is in the reciprocal axes of the conventional cell."]}, "run_times": {"relaxation_and_ground_state": ["The learned potential PET-MAD, first guess at the structure, which DFT may not use (20 atoms): 19 s on 4 vCPUs (AMD EPYC).", "r²SCAN single point, 2 runs (20 atoms): 19 s (176 k-points) and 31 s (54 k-points, spin-polarised) on 4 vCPUs.", "r²SCAN relaxation (20 atoms, 54 k-points, 6 steps): 23 s on 4 vCPUs (AMD EPYC).", "r²SCAN single point with band energies (20 atoms, 54 k-points, bands at 58 k-points): 13 s on 16 vCPUs (AMD EPYC).", "r²SCAN single point with band energies (20 atoms, 54 k-points, bands at 24 k-points): 21 s on 4 vCPUs (AMD EPYC).", "Together these used 11 vCPU-minutes."]}}